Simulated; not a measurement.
{"formula": "Ag2ZnSbS4", "space_group": "I-4", "property": "orbital make-up of the electronic states", "method": {"name": "r²SCAN, with Löwdin's projections of the states", "program": "our DFT code", "known_error": "In our tests on 61 crystals, our DFT code and VASP agreed within 0.05 eV on a centre and 1 point on a share nine times in ten, but another choice of orbitals often changes a share by 10 to 60% of itself, and typically moves a centre by 0.1 eV, or by 0.3 for an early metal's d and 0.7 for a metal's p."}, "notes": ["Our DFT code projects the states on free atoms' orbitals, made orthogonal by Löwdin's method, and our own script averages over energy, so counts and shares are approximate.", "A shell's centre is the mean energy of the middle 80% of its filled states, over all its element's atoms, and its marks are the means around their 10% and 90% points. Its count includes its share of the bonds, so a formally empty shell has one too.", "In our tests against measurement (in arXiv:1505.05245 and arXiv:2007.11150), r²SCAN put the d states of Zn and Cd 1.6 to 3.2 eV too high.", "Energies are from the Fermi level, and states are counted down to −12 eV, or −17 for Zn 3d, Sb 5s, Sb 5p and S 3p. A shell may have gaps between its marks, so its centre is a mean and needn't be a level. Weight in a distant band can pull a mark far out, and the centre too.", "Densities of states are of both spins, and are converged to about 5%, except beside narrow peaks and in dips. Those at the Fermi level are averaged over about 0.1 eV, so beside a steep edge they take in its tail.", "The rest of the states lies in shells that aren't named, such as most elements' outer s, or in no orbital, as between the atoms. Most metals' empty p shells aren't projected on, so their neighbours' counts and shares take in part of that weight.", "These states are calculated without spin–orbit coupling, which would split Sb 5p."], "caution": "The crystal's structure or ground state is in some doubt; see the notes after the results.", "values": {"filled_shells": {"Ag 4d": {"electrons_per_atom": 9.8, "centre_eV": -3.73, "lower_mark_eV": -5.0, "upper_mark_eV": -1.9}, "Zn 3d": {"electrons_per_atom": 10.0, "centre_eV": -7.31, "lower_mark_eV": -7.4, "upper_mark_eV": -6.6}, "Sb 5s": {"electrons_per_atom": 1.7, "centre_eV": -9.75, "lower_mark_eV": -14.6, "upper_mark_eV": -1.4}, "Sb 5p": {"electrons_per_atom": 2.3, "centre_eV": null, "lower_mark_eV": null, "upper_mark_eV": -2.7}, "S 3p": {"electrons_per_atom": 4.9, "centre_eV": -3.68, "lower_mark_eV": -6.2, "upper_mark_eV": -1.2}}, "states_at_the_fermi_level_per_eV_per_atom": 0.3, "mean_states_per_eV_per_atom_in_ranges_from_the_fermi_level": {"−1.5 to 0 eV": 0.38, "−0.3 to 0 eV": 0.33, "0 to 0.3 eV": 0.23, "0 to 1.5 eV": 0.084}, "shares_at_the_fermi_level_percent": {"S 3p": 68, "Sb 5s": 19, "Ag 4d": 7, "Zn 3d": 1, "the rest": 5}, "states_at_the_fermi_level_per_eV_per_atom_of_its_element": {"Ag 4d": 0.078, "Zn 3d": 0.014, "Sb 5s": 0.47, "Sb 5p": 0.008, "S 3p": 0.41}}, "structure": {"cell": {"a": 5.835, "c": 11.122}, "sites": [["Ag", "2a", 0, 0, 0], ["Ag", "2c", 0, 0.5, 0.25], ["Zn", "2b", 0, 0, 0.5], ["Sb", "2d", 0, 0.5, 0.75], ["S", "8g", 0.2333, 0.236, 0.6179]], "relaxed_in": "r²SCAN", "starting_structure": "a calculated one from the Alexandria database"}, "ground_state": {"method": "r²SCAN", "program": "our DFT code", "energy_above_hull_meV_per_atom": 104, "magnetic_order": "ferromagnetic", "kind_of_order_is_decided_in_this_method": false}, "notes_on_the_results": {"notes": ["Part of Sb 5p lies far down, among the s bands, which pull its lower mark down to −13.7 eV, and can pull its centre too, which comes out at −5.86 eV, so neither is given as a value.", "Within 1.5 eV of the Fermi level the density of states, per eV and atom and averaged over about 0.1 eV, is highest (0.84) at −1.15 eV. It stays above half of that from −2.78 to −0.98 eV, which reaches beyond those 1.5 eV. Unaveraged, it is under 0.002, as in a gap or a very light band, from about +0.53 to +1.48 eV.", "The remaining notes are on the crystal's structure and ground state.", "The magnetic order is undecided, since no order with opposed spins was tried. DFT often gives a metal weak moments that the real one lacks, so this one's may not be real."]}, "run_times": {"this_property": ["Our DFT code, r²SCAN single point with density of states (8 atoms, 7×7×7 k-mesh, 13×13×13 k-mesh for the density of states, spin-polarised): 78 s on 16 vCPUs (AMD EPYC)."]}}